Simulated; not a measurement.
{"formula": "Ca3PdN", "space_group": "Pmma", "property": "orbital make-up of the electronic states", "method": {"name": "r²SCAN, with Löwdin's projections of the states", "program": "our DFT code", "known_error": "In our tests on 61 crystals, our DFT code and VASP agreed within 0.05 eV on a centre and 1 point on a share nine times in ten, but another choice of orbitals often changes a share by 10 to 60% of itself, and typically moves a centre by 0.1 eV, or by 0.3 for an early metal's d and 0.7 for a metal's p."}, "notes": ["Our DFT code projects the states on free atoms' orbitals, made orthogonal by Löwdin's method, and our own script averages over energy, so counts and shares are approximate.", "A shell's centre is the mean energy of the middle 80% of its filled states, over all its element's atoms, and its marks are the means around their 10% and 90% points. Its count includes its share of the bonds, so a formally empty shell has one too.", "What a shell has below the lowest energy that is counted, as in the 2s bands of N, O and F, is left out, so its count can be short.", "Energies are from the Fermi level, and states are counted down to −12 eV. A shell may have gaps between its marks, so its centre is a mean and needn't be a level. Weight in a distant band can pull a mark far out, and the centre too.", "Densities of states are of both spins, and are converged to about 5%, except beside narrow peaks and in dips. Those at the Fermi level are averaged over about 0.1 eV, so beside a steep edge they take in its tail.", "The empty d shell of Ca is projected on for the shares, and not for the counts.", "The d shell of Ca is wide enough to take in part of the neighbours' states, so its weight at the Fermi level can be too high."], "caution": "Some of these results are doubtful; see the notes after them.", "values": {"filled_shells": {"Pd 4d": {"electrons_per_atom": 9.7, "centre_eV": -2.52, "lower_mark_eV": -3.2, "upper_mark_eV": -1.6}, "N 2p": {"electrons_per_atom": 4.9, "centre_eV": -2.26, "lower_mark_eV": -3.1, "upper_mark_eV": -1.5}}, "states_at_the_fermi_level_per_eV_per_atom": 0.29, "mean_states_per_eV_per_atom_in_ranges_from_the_fermi_level": {"−1.5 to 0 eV": 0.33, "−0.3 to 0 eV": 0.28, "0 to 0.3 eV": 0.31, "0 to 1.5 eV": 0.55}, "shares_at_the_fermi_level_percent": {"Ca 3d": 40, "N 2p": 7, "Pd 4d": 7, "the rest": 46}, "states_at_the_fermi_level_per_eV_per_atom_of_its_element": {"Ca 3d": 0.19, "Pd 4d": 0.096, "N 2p": 0.1}}, "structure": {"cell": {"a": 4.808, "b": 4.782, "c": 9.517}, "sites": [["Ca", "2e", 0.25, 0, 0.1145], ["Ca", "2e", 0.25, 0, 0.6162], ["Ca", "2f", 0.25, 0.5, 0.3227], ["Pd", "2f", 0.25, 0.5, 0.9165], ["N", "2e", 0.25, 0, 0.3567]], "relaxed_in": "r²SCAN", "starting_structure": "a calculated one from the Alexandria database"}, "ground_state": {"method": "r²SCAN", "program": "our DFT code", "energy_above_hull_meV_per_atom": 115, "magnetic_order": "ferromagnetic", "kind_of_order_is_decided_in_this_method": false}, "notes_on_the_results": {"notes": ["Within 1.5 eV of the Fermi level the density of states, per eV and atom and averaged over about 0.1 eV, is highest (0.82) at the lower end of that range. Within 1.5 eV of the Fermi level it is lowest (0.16) at −0.70 eV.", "The rest of the states lies in shells that aren't named, such as most elements' outer s, or in no orbital, as between the atoms. At the Fermi level it is so large that the named shells are a poor description. Most metals' empty p shells aren't projected on, so their neighbours' counts and shares take in part of that weight.", "The remaining notes are on the crystal's structure and ground state.", "The magnetic order is undecided, since no order with opposed spins was tried. DFT often gives a metal weak moments that the real one lacks, so this one's may not be real."]}, "run_times": {"this_property": ["Our DFT code, r²SCAN single point with density of states, 2 runs (10 atoms, 256 k-points, 1,372-point k-mesh for the density of states, spin-polarised): 1.9 to 2.0 min each on 16 vCPUs (Intel Xeon).", "Of these, the runs added for the analysis of the shells (methods run: r²SCAN) used 31 vCPU-minutes.", "Of these, the runs added for the analysis of the Fermi level (methods run: r²SCAN) used 33 vCPU-minutes.", "A calculation may also rest on runs that weren't added for it."]}}